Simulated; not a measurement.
{"film": "Mo5Si3", "face": "Mo₅Si₃(110)", "precursor": "MoOCl4", "co_reactants": ["SiH2Cl2"], "about": "A calculated cycle of thermal atomic layer deposition (ALD), in growth on one face of the film itself, so it says nothing of nucleation on another material. Its values are calculated, and use a measurement only where they say so. The precursor and the process may never have been tried, and volatility wasn't calculated. * marks an adsorbed species, (g) a gas and (s) a solid. Formulas show which atoms are joined, and no multiple bonds.", "caveat": "In rev-vdW-DF2's tests of this slab with Cl, CO and an adatom, a finer k-mesh than the energies' moved an energy of adsorption by up to 0.01 eV (0.7%), a wider cell (where the site was the same) by 0.010 eV (0.5%), and more held layers by 0.11 eV (5.8%), where the percentages are of those energies' mean size.", "series": ["Thermal ALD on Mo₅Si₃(110) with SiH2Cl2, in which the metal's precursor changes", "Thermal ALD on Mo₅Si₃(110) from MoOCl4, in which the co-reactant changes", "Thermal ALD from MoOCl4 and SiH2Cl2, in which the film or its face changes"], "conditions": "MoOCl4 at 10 Pa for 2 s, then SiH2Cl2 at 100 Pa for 10 s, each followed by 5 s in vacuum.", "method": {"slab": "The slab was cut from the crystal at rev-vdW-DF2's lattice (a = 9.661, c = 4.905 Å), and is 6.8 Å thick, with its lowest 39% of atoms held and Si outermost. In rev-vdW-DF2 it had the lowest surface energy of 18 endings of 3 low-index faces that aren't polar, each in its smallest cell, at chemical potentials midway between those of the film's equilibria with its two neighbouring solids.", "dft": "Plane-wave PAW DFT in our DFT code. Each adsorbed fragment and each step was calculated alone on a slab about 11 to 14 Å wide. Learned potentials proposed poses and paths, and rev-vdW-DF2 gave the structures and the adsorbates' harmonic vibrations. r²SCAN+rVV10, optB88-vdW and RPBE are single points on those. optB88-vdW is close kin to rev-vdW-DF2, so their agreement shows little. RPBE has no dispersion, and can leave a molecule unbound on those structures, which acts as a false barrier to its landing, so its kinetics means little for bulky precursors.", "network": "The steps were listed by rule: the loss of each ligand, the scissions of small fragments, chosen transfers of H and of ligands, and the ways to volatile products. A step outside that list may be faster. A metal complex or silane that any of our cycles doses is taken only in the pose in which it lands, even where a step makes it on the face. Some have a form that is lower by 0.2 to about 2 eV, so such a step can be far too slow.", "rates": "Harmonic transition-state theory, on the adsorbates' own modes less a saddle's lowest, with those under 50 cm⁻¹ raised to that, and ideal gases with their full entropy. There's no tunnelling, and equivalent paths count once. Diffusion and a molecule's landing in its adsorbed state are assumed to have no barrier. An atom joins or leaves a solid, with no barrier, as a bare adatom. On a flat face a lone one usually lies well above the solid, so the last ligand may leave more easily at a real step or island. A metal atom can also do so with one of the face's O, as at a kink, and in a further run with one halogen. Either can give etching, which may or may not be real. Where DFT's layers of a compound film's own elements, or of Al or Zn, gather into islands, atoms also pass straight between those and the solids, which can speed etching as well as growth, though a step's values are a lone adatom's. Other atoms first have to leave theirs.", "simulation": "Our own mean-field rate equations, with 15 sites a nm² and nothing fitted to measurements, ran from the clean face for up to 100 cycles. Residues can go on building up for thousands, so even a growth that isn't marked as still changing may later fall, or stop. By-products never return, one with a metal, Si or B but no C or H leaves no faster than its vapour pressure in that functional allows (where it isn't also a reactant, and the calculated solids and 100 Pa of O2 can make it up; RPBE's is often many powers of ten above the others', and can give false etching), and the face keeps its structure. In a cycle, residues stay on top and block the face, and a solid that their chemical potentials favour is only noted. The precursor was also run by itself, on the steps that all its cycles on this face share, and once more with its metal's carbides, nitrides, oxides and phosphides free to grow and one atomic layer of the film within reach. Any carbon of its own can also become graphite, with no barrier, in a third such run, and in no other. In those three its own O, and its N except on a nitride, are crowded as its other fragments are. No other solid has a surface of its own, so the model can miss the growth of an oxide that ends a real window. The cycles ended sooner only where they repeated exactly, or were very slow to integrate. Any others are marked as still changing if their deposit varied by over 5% plus 0.005 atoms a nm² in the last 30, unless they swing. A swing's mean can depend on the time steps. The metal and each calculated compound of the film's two elements can grow, with no barrier to nucleation or to mixing, though a bare metal atom reaches a compound only through its pure solid, and one atomic layer of the earlier film can react in each cycle, or in the whole of a reactant's run by itself. Many windows rest on that depth. Si or B that nothing takes up stays adsorbed, so its dose limits itself by assumption. Bare foreign adatoms that are under 1e-20 a site name no solid, unless the face also holds islands of them, or bare carbon chains.", "crowding": "A fragment's binding weakens as in DFT's layers of it, or of one with the same two or more atoms other than H, and steeply beyond the densest, which a small cell can make too sharp for a large ligand. Any other, and NH3, is raised by the layer's spreading pressure times its van der Waals footprint, and if it's volatile by at most its binding. Any attraction in DFT's layers is left out, unless single atoms gather into islands. A gas with a calculated vapour pressure counts as volatile above 1e-4 Pa, a sharp switch that can itself start or stop the growth. Only this cycle's own layers lend their curves, so another cycle on this face may crowd the same fragment differently. A molecule that may lie on top of the layer takes almost no room, so one that evaporates slowly can pile up past a layer. A metal complex's saddle is raised as its reactants are, and any other by the mean of its two sides. There are no hydrogen bonds between unlike species, so NH3 and H2O are hindered too much. In 5678 of our rev-vdW-DF2 calculations of a fragment or a saddle in a layer of another, made after this rule was chosen, the mean rise was 0.52 eV, and 0.80 eV by this rule, whose mean error was 0.50 eV (77% of the rises' mean size). 40% of those layers were of O, CO, Cl or F, and 75% on pure metals. A full layer can jam, since a step's products need their whole size in it, which can give a false lack of growth. Growth can be very sensitive to those sizes: making one residue 7% smaller cut one cycle's a hundredfold, and giving fragments that differ only in H their own sizes, in place of one, moved some onsets by over 200 K, in several functionals alike. The model also assumes that H crowds only H, that bare metal atoms crowd only each other, that a co-reactant's own O, N, halogen, Si, B, Al or Zn species crowd only each other (but for O beside a halide or oxide precursor), and that all the rest crowd each other. In DFT's layers those groups do crowd each other. The assumption stands in for a real layer's defects and for reactions on top of it, so the groups' amounts can add up to more than a real face holds. One further run has a single group."}, "checks_against_measurements": ["This model missed our pass mark against published processes (70% of each outcome right, and temperatures within 50 K, better than guessing their median and 75% in order). So did an earlier version, whose cases guided its changes. It ran at its own doses, on flat faces, and is fitted to no case, but wasn't built blind to any. Growth counted, self-limited or not, at any temperature that the paper tried, unless one foreign solid stayed favoured. The figures are rev-vdW-DF2's. Its new cases are too few for a pass. Of 6 processes that grew the metal, it grew it in 3, but all of those are just old cases with one more dose. In 6 that grew an oxide or a nitride, it grew no metal, but nothing else either. For 7 precursors, its temperatures of decomposition were a mean 219 K from the published ones (42% of the absolute temperature; +162 K with its sign), or 120 K (23%; +40 K) if their carbon can become graphite, against 85 K for guessing their median. Many of the published ones are only upper bounds, and one is disputed. On the old cases, which are no test of the changes, it grew the metal in 19 of the 24 that did (RPBE in 4, and rev-vdW-DF2 in 2 if every adsorbate crowds every other), and wrongly in 3 of the 11 that didn't. It was off by 78 K (16%; +58 K) in 18 lowest reported temperatures of growth, against 47 K for guessing, and by 267 K (50%; +255 K) in 8 of decomposition, or 126 K (24%; +37 K) with graphite, against 86 K. Temperatures outside 50 to 650 °C count as those ends, and without graphite 9 of the 15 precursors didn't decompose below 650 °C. Most of the processes that grew the metal burn the ligands of Ru, Rh or Ir, and none confirms the model's growth from a chloride, or of a silicide or an aluminide.", "The model also missed our pass mark on published processes for Co, Cu, Ni, Pt, W and four nitrides, with no silicide or aluminide among them. They were listed beforehand, but the model was then changed after runs on closely related cycles, and a few weren't calculated. In rev-vdW-DF2 it grew the metal in 13 of 15 that did (7 if every adsorbate crowds every other, and 4 in RPBE), though two of those were only a Cu precursor's own decomposition. The count stayed at 13 until more of nitrogen's steps were added, which made it 14, but that came after these results had been seen, so the gain is no test. It grew the metal in just 2 of 12 more that had been set aside as poorer tests. It grew a conducting nitride in 2 of 10 that did, and only from 450 °C. Of 28 that gave an oxide, another nitride or nothing, it wrongly grew the conductor in 11 (4 with that crowding), and nothing in 14. With O₂ or O₃ as the only co-reactant, all 12 processes of Co, Cu, Ni and W really gave oxides, but it gave the metal in 7. It was off by a mean 122 K (23% of the absolute temperature; +89 K with its sign) in 11 lowest reported temperatures of growth, most of all on the nitrides, against 79 K for guessing their median. In 11 temperatures of decomposition, many only bounds and none on Cu or Ni, it was off by 264 K (51%; +264 K), or 135 K (26%; +84 K) with graphite, against 66 K. Those figures count as 650 °C the 2 that didn't grow below that, and the 7 that didn't decompose (1 with graphite).", "Against the tabulated enthalpies of 26 whole reactions of 12 precursors (halides, carbonyls and RuO₄), for each molecule of precursor, the mean absolute error was 1.57 eV (47% of the mean size) in rev-vdW-DF2, 1.59 (47%) in r²SCAN+rVV10, 1.94 (57%) in optB88-vdW and 1.76 (52%) in RPBE. Every one was too far uphill in every method, so the methods' spread doesn't show this error. VASP repeated three of them in all but RPBE, and was a further 0.05 to 0.36 eV uphill (2% to 13% of the error). In rev-vdW-DF2, 93 differences between them of over 0.3 eV (5.1 on average) were 15% off, and 95% had the right sign. So rev-vdW-DF2 missed our pass mark (0.5 eV and 15%). For 3 that burn two precursors' ligands, the mean absolute error was 5.53 eV (8.9% of the mean size) in rev-vdW-DF2, 4.46 (7.1%) in r²SCAN+rVV10, 5.67 (9.1%) in optB88-vdW and 4.88 (7.8%) in RPBE. So rev-vdW-DF2 missed our pass mark (the same).", "Against 15 barriers of small molecules on Ru, Rh, Ir and NiAl, derived from measurements (three are those of functionals that match molecular beams, one of them RPBE), the mean absolute error was 0.41 eV (46% of the mean size) in rev-vdW-DF2, 0.50 (55%) in r²SCAN+rVV10, 0.35 (39%) in optB88-vdW and 0.16 (18%) in RPBE. On average rev-vdW-DF2 put the 7 from the gas 0.56 eV (77%) too low, the 5 splittings on the surface 0.29 eV (31%) too low and the 3 recombinations 0.28 eV (22%) too high. In rev-vdW-DF2, 29 differences between them of over 0.2 eV (0.87 on average) were 58% off, and 86% had the right sign. So rev-vdW-DF2 missed our pass mark (0.2 eV and 25%, with differences under 50% off and 85% right in sign). RPBE met it. Trends between faces are barely tested. No measured case had a halogen, a precursor or a large ligand, or was on Mo or a silicide.", "Against 9 binding energies of H, O and small molecules on Ru, Rh and Ir, derived from measurements, the mean absolute error was 0.33 eV (29% of the mean size) in rev-vdW-DF2, 0.49 (43%) in r²SCAN+rVV10, 0.33 (29%) in optB88-vdW and 0.29 (25%) in RPBE. In rev-vdW-DF2, all of them were too strong. RPBE's error is mostly that of NH₃ and two alkanes, which it binds too weakly or not at all. In rev-vdW-DF2, 7 differences between them of over 0.2 eV (0.61 on average) were 25% off, and 100% had the right sign. So rev-vdW-DF2 missed our pass mark (0.2 eV and 25%, with differences under 50% off and 85% right in sign). Trends between faces are barely tested. No measured case had a halogen, a precursor or a large ligand, or was on Mo or a compound."], "this_network": {"fragments": 47, "steps": {"with a saddle": 66, "with no saddle on their lowest proposed path": 1, "with an estimated top": 5, "dropped, since a fragment of theirs falls apart by itself": 1}, "layers": 9}, "how_steps_are_given": "Each functional's list is the reaction energy and the barrier (electronic, in eV), and log10 of the rate constant per second at 200, 300 and 400 °C. All are for the bare face, and count from reactants that lie apart, so crowding changes them. A rate is the constant times each reactant's coverage, and a landing's is for one site at its dose's pressure. The bonds and the prefactor are rev-vdW-DF2's, and the prefactor goes with the electronic barrier at 300 °C. The lists of fastest steps rank only scissions, chosen transfers and desorption, and not additions or most other reverse steps, which may be faster.", "cycle": {"simulation": "rev-vdW-DF2's at 500 °C", "outcome": "self-limited growth, off the film's composition; a dose converts or removes nearly all of the main solid within reach, so the amounts may depend on that assumed depth", "its last cycle's balance for each Mo atom, to two figures, without traces but with side reactions, which an endless supply of gas can make huge": "350 MoOCl4(g) + 4.6e+06 SiH2Cl2(g) → MoSi2(s) + 3.7 MoCl4(g) + 340 MoOCl3(g) + 4.7 MoO2Cl2(g) + 35 SiCl4(g) + 200 SiHCl3(g) + 4.6e+06 SiCl2(g) + 19 SiH3Cl(g) + 39 Cl2(g) + 4.6e+06 H2(g) + 23 HCl(g) + 0.11 Cl(g)", "doubt": "On a real face they may stay, or react in another way.", "route": "One closed route along that cycle's net flows, for one unit of MoSi2. Others run beside it, so its net reaction needn't be the balance.", "net": {"reaction": "2 MoOCl4(g) + 2 SiH2Cl2(g) → MoSi2(s) + MoO2Cl2(g) + 3 Cl2(g) + 4 HCl(g)", "electronic energy, and free energy at 200, 300 and 400 °C with each gas at 1 bar, in eV": {"rev-vdW-DF2": [7.62, 5.14, 4.65, 4.17], "r²SCAN+rVV10": [8.31, 5.83, 5.34, 4.86], "optB88-vdW": [8.4, 5.92, 5.44, 4.95], "RPBE": [7.5, 5.02, 4.54, 4.05]}, "agreement": "The functionals agree on the sign at 300 °C, where they differ by up to 0.90 eV, or 18% of its mean size.", "by_other_methods": {"about": "Enthalpy at 298 K, partly from measurement. The gases and the solid's free atoms are in each method, in Gaussians, with rev-vdW-DF2's vibrations. The atoms condense by their elements' measured enthalpies of sublimation (CRC Handbook, 2000), and a compound forms from its elements in rev-vdW-DF2. It has no spin–orbit coupling, whose lowering of a heavy atom would put deposition further downhill. No rate or simulation uses it. Against the tabulated enthalpies of 12 reductions of gaseous halides and oxides by H₂, the mean absolute error was 0.46 eV (20% of the mean size) in ωB97M-V, 0.55 (23%) in ωB97M(2) and 0.35 (15%) in CCSD(T). So ωB97M-V missed our pass mark (0.5 eV and 15%). On the 26 reactions by which the slabs' methods were checked, the mean absolute error was 0.72 eV (21% of the mean size) in ωB97M-V, 0.85 (25%) in ωB97M(2) and 0.32 (9.4%) in CCSD(T). On the 3 that burn ligands, the mean absolute error was 1.68 eV (2.7% of the mean size) in ωB97M-V, 1.68 (2.7%) in ωB97M(2) and 0.32 (2.1%) in CCSD(T) (on the 1 that gave a value). No scored case had Rh or Ir.", "enthalpy_at_25_°C_eV": {"CCSD(T)": 5.96, "ωB97M-V": 5.97, "ωB97M(2)": 6.72}}}, "doses": [{"dose": "MoOCl4", "sum": "2 MoOCl4(g) → Mo(s) + MoO2Cl2(g) + 3 Cl2(g)", "steps": [{"step": "MoOCl4(g) → MoOCl4*", "times": "2", "rev-vdW-DF2": [-3.47, 0.0, 3.7, 3.7, 3.6], "r²SCAN+rVV10": [-3.83, 0.0, 3.7, 3.7, 3.6], "optB88-vdW": [-3.39, 0.0, 3.7, 3.7, 3.6], "RPBE": [-1.52, 0.0, 3.7, 3.7, 3.6]}, {"step": "MoOCl4* → MoOCl3* + Cl*, with no saddle by assumption", "times": "2", "note": "Many starts of MoOCl4* fell apart as they relaxed on the learned potential PET-MAD, so the simulation lets it split and rejoin with no saddle, beside any path that has one. DFT didn't test that.", "reaction_energy_eV": {"rev-vdW-DF2": -1.19, "r²SCAN+rVV10": -1.21, "optB88-vdW": -1.22, "RPBE": -1.22}}, {"step": "MoOCl3* → MoOCl2* + Cl*", "times": "2", "rev-vdW-DF2": [-0.74, 0.18, 10.7, 11.0, 11.2], "r²SCAN+rVV10": [-0.8, 0.19, 10.6, 11.0, 11.2], "optB88-vdW": [-0.72, 0.17, 10.8, 11.1, 11.3], "RPBE": [-0.57, 0.16, 10.9, 11.2, 11.4], "bonds_at_the_saddle": "Mo–Cl 3.33 Å", "log10_prefactor": 12.6}, {"step": "MoOCl2* → MoOCl* + Cl*", "rev-vdW-DF2": [-0.13, 0.85, 4.9, 6.4, 7.5], "r²SCAN+rVV10": [-0.09, 0.92, 4.1, 5.8, 7.0], "optB88-vdW": [-0.17, 0.78, 5.6, 7.1, 8.1], "RPBE": [-0.17, 0.48, 8.8, 9.7, 10.3], "bonds_at_the_saddle": "Mo–Cl 3.90 Å", "log10_prefactor": 13.9}, {"step": "MoOCl* → MoO* + Cl*", "note": "Its lowest proposed path only rose, with no saddle, so the barrier is a lower bound for that path.", "rev-vdW-DF2": [0.12, 0.19, 10.5, 10.9, 11.1], "r²SCAN+rVV10": [0.19, 0.21, 10.4, 10.7, 11.0], "optB88-vdW": [0.1, 0.17, 10.7, 11.0, 11.3], "RPBE": [-0.26, 0.14, 11.1, 11.3, 11.5], "log10_prefactor": 12.6}, {"step": "MoO* → Mo(s) + O*, as at a kink, with no saddle by assumption", "reaction_energy_eV": {"rev-vdW-DF2": -1.42, "r²SCAN+rVV10": -1.5, "optB88-vdW": -1.4, "RPBE": -0.92}}, {"step": "MoOCl2* + O* → MoO2Cl2*", "rev-vdW-DF2": [1.0, 1.25, -0.2, 2.1, 3.7], "r²SCAN+rVV10": [1.06, 1.33, -1.1, 1.4, 3.1], "optB88-vdW": [1.01, 1.2, 0.3, 2.5, 4.1], "RPBE": [1.0, 1.02, 2.2, 4.1, 5.4], "bonds_at_the_saddle": "Mo–O 2.71 Å", "log10_prefactor": 13.1}, {"step": "MoO2Cl2* → MoO2Cl2(g)", "rev-vdW-DF2": [2.66, 2.66, -8.5, -3.7, -0.4], "r²SCAN+rVV10": [3.02, 3.02, -12.3, -6.9, -3.1], "optB88-vdW": [2.56, 2.56, -7.5, -2.9, 0.3], "RPBE": [0.7, 0.7, 12.4, 13.1, 13.1], "log10_prefactor": 19.7}, {"step": "2 Cl* → Cl2(g)", "times": "3", "note": "No minimum was found for Cl2*, whose pieces stand for it.", "rev-vdW-DF2": [4.95, 4.95, -36.1, -27.0, -20.7], "r²SCAN+rVV10": [5.28, 5.28, -39.6, -30.0, -23.2], "optB88-vdW": [5.01, 5.01, -36.7, -27.6, -21.2], "RPBE": [4.1, 4.1, -27.1, -19.6, -14.4], "log10_prefactor": 16.5}]}, {"dose": "SiH2Cl2", "sum": "Mo(s) + 2 SiH2Cl2(g) → MoSi2(s) + 4 HCl(g)", "steps": [{"step": "SiH2Cl2(g) → SiH2Cl2*", "times": "2", "rev-vdW-DF2": [-1.37, 0.0, 4.9, 4.9, 4.8], "r²SCAN+rVV10": [-1.5, 0.0, 4.9, 4.9, 4.8], "optB88-vdW": [-1.27, 0.0, 4.9, 4.9, 4.8], "RPBE": [-0.47, 0.0, 4.9, 4.9, 4.7]}, {"step": "SiH2Cl2* → SiHCl2* + H*", "times": "2", "rev-vdW-DF2": [-0.76, 0.0, 12.4, 12.4, 12.4], "r²SCAN+rVV10": [-0.76, 0.01, 12.4, 12.4, 12.4], "optB88-vdW": [-0.81, 0.0, 12.4, 12.4, 12.4], "RPBE": [-0.77, 0.0, 12.5, 12.4, 12.4], "bonds_at_the_saddle": "Si–H 1.81 Å", "log10_prefactor": 12.4}, {"step": "SiHCl2* → SiHCl* + Cl*", "times": "2", "rev-vdW-DF2": [-0.21, 0.85, 3.8, 5.4, 6.5], "r²SCAN+rVV10": [-0.18, 0.96, 2.7, 4.4, 5.7], "optB88-vdW": [-0.24, 0.84, 3.9, 5.5, 6.6], "RPBE": [-0.08, 0.82, 4.1, 5.6, 6.7], "bonds_at_the_saddle": "Si–Cl 2.31 Å", "log10_prefactor": 12.9}, {"step": "SiHCl* → SiCl* + H*", "times": "2", "rev-vdW-DF2": [-0.23, 0.56, 6.9, 7.9, 8.6], "r²SCAN+rVV10": [-0.28, 0.44, 8.2, 9.0, 9.5], "optB88-vdW": [-0.17, 0.64, 6.1, 7.2, 8.0], "RPBE": [-0.23, 0.4, 8.6, 9.3, 9.8], "bonds_at_the_saddle": "Si–H 1.86 Å", "log10_prefactor": 12.8}, {"step": "SiCl* → Cl* + Si*", "times": "2", "rev-vdW-DF2": [-0.14, 0.93, 2.8, 4.6, 5.8], "r²SCAN+rVV10": [-0.13, 1.09, 1.2, 3.2, 4.6], "optB88-vdW": [-0.09, 0.94, 2.7, 4.5, 5.7], "RPBE": [0.01, 0.93, 2.9, 4.6, 5.8], "bonds_at_the_saddle": "Si–Cl 2.17 Å", "log10_prefactor": 12.8}, {"step": "1/2 Mo(s) + Si* → 1/2 MoSi2(s)", "times": "2", "reaction_energy_eV": {"rev-vdW-DF2": -0.9, "r²SCAN+rVV10": -0.98, "optB88-vdW": -0.83, "RPBE": -0.88}}, {"step": "Cl* + H* → HCl*", "times": "4", "rev-vdW-DF2": [1.91, 1.99, -6.9, -3.3, -0.7], "r²SCAN+rVV10": [2.05, 2.12, -8.4, -4.5, -1.8], "optB88-vdW": [1.91, 2.0, -7.1, -3.5, -0.9], "RPBE": [1.59, 1.82, -5.1, -1.8, 0.5], "bonds_at_the_saddle": "Cl–H 1.41 Å", "log10_prefactor": 14.2}, {"step": "HCl* → HCl(g)", "times": "4", "rev-vdW-DF2": [0.24, 0.24, 11.7, 12.0, 12.2], "r²SCAN+rVV10": [0.24, 0.24, 11.7, 12.0, 12.2], "optB88-vdW": [0.28, 0.28, 11.3, 11.7, 11.9], "RPBE": [-0.02, 0.0, 13.0, 13.1, 13.1], "log10_prefactor": 14.1}]}]}, "competing_reactions": {"fastest_steps_of_each_reactant_and_ligand": {"MoOCl4*": [{"step": "MoOCl4* → MoOCl3* + Cl*", "rev-vdW-DF2": [-1.19, 0.1, 11.9, 12.1, 12.2], "r²SCAN+rVV10": [-1.21, 0.12, 11.7, 11.9, 12.1], "optB88-vdW": [-1.22, 0.08, 12.1, 12.3, 12.4], "RPBE": [-1.22, 0.06, 12.4, 12.5, 12.5], "bonds_at_the_saddle": "Mo–Cl 3.06 Å", "log10_prefactor": 13.0}, {"step": "MoOCl4* → MoCl4* + O*", "note": "In DFT further bonds parted beyond its top.", "rev-vdW-DF2": [-1.01, 0.32, 9.7, 10.2, 10.6], "r²SCAN+rVV10": [-1.07, 0.31, 9.7, 10.3, 10.7], "optB88-vdW": [-1.02, 0.31, 9.7, 10.2, 10.7], "RPBE": [-1.01, 0.31, 9.8, 10.3, 10.7], "bonds_at_the_saddle": "Mo–O 2.34 Å", "log10_prefactor": 13.0}, {"step": "MoOCl4* + Si* → MoOCl3* + SiCl*", "rev-vdW-DF2": [-1.05, 1.01, 2.8, 4.7, 6.0], "r²SCAN+rVV10": [-1.08, 1.09, 1.9, 4.0, 5.4], "optB88-vdW": [-1.13, 0.88, 4.3, 5.9, 7.0], "RPBE": [-1.23, 0.75, 5.6, 7.0, 8.0], "bonds_at_the_saddle": "Mo–Cl 3.04 Å, Cl–Si 2.20 Å", "log10_prefactor": 13.6}, {"step": "MoOCl4* → MoOCl4(g)", "rev-vdW-DF2": [3.47, 3.47, -17.6, -11.3, -6.9], "r²SCAN+rVV10": [3.83, 3.83, -21.4, -14.5, -9.7], "optB88-vdW": [3.39, 3.39, -16.7, -10.6, -6.3], "RPBE": [1.52, 1.52, 3.2, 5.8, 7.7], "log10_prefactor": 19.2}], "SiH2Cl2*": [{"step": "SiH2Cl2* → SiHCl2* + H*", "values": "as above"}, {"step": "SiH2Cl2* → SiH2Cl2(g)", "rev-vdW-DF2": [1.37, 1.37, 2.3, 4.8, 6.5], "r²SCAN+rVV10": [1.5, 1.5, 1.0, 3.7, 5.6], "optB88-vdW": [1.27, 1.27, 3.4, 5.7, 7.2], "RPBE": [0.47, 0.47, 12.0, 12.8, 13.1], "log10_prefactor": 16.9}, {"step": "SiH2Cl2* → SiH2Cl* + Cl*", "rev-vdW-DF2": [-0.91, 1.06, 1.5, 3.4, 4.8], "r²SCAN+rVV10": [-0.88, 1.18, 0.2, 2.4, 3.9], "optB88-vdW": [-0.99, 1.09, 1.1, 3.1, 4.6], "RPBE": [-0.8, 1.19, 0.1, 2.3, 3.8], "bonds_at_the_saddle": "Cl–Si 2.88 Å", "log10_prefactor": 12.8}]}, "the_precursor_alone": {"about": "One dose and purge of the precursor on the clean face at 400 °C, in rev-vdW-DF2's simulation.", "gases_given_off_less_taken_up_per_nm2": {"MoOCl4(g)": -930, "MoOCl3(g)": 920, "Cl2(g)": 450, "MoCl4(g)": 9.5, "SiCl4(g)": 5.6, "MoO2Cl2(g)": 0.023, "Cl(g)": 0.012}, "left_on_each_nm2": {"O*": 10, "Cl*": 1.0, "MoCl3*": 0.77}, "doubt": "For its gases to leave at 400 °C, the model's crowding has to weaken their binding: Cl2's by at least 2.6 eV. On a real face they may stay, or react in another way.", "one_of_its_routes": "MoOCl4(g) → MoOCl3(g) + 1/2 Cl2(g)", "steps": [{"step": "MoOCl4(g) → MoOCl4*", "values": "as above"}, {"step": "MoOCl4* → MoOCl3* + Cl*, with no saddle by assumption", "values": "as above"}, {"step": "MoOCl3* → MoOCl3(g)", "rev-vdW-DF2": [3.43, 3.43, -16.0, -9.8, -5.5], "r²SCAN+rVV10": [3.58, 3.58, -17.6, -11.2, -6.6], "optB88-vdW": [3.34, 3.34, -15.0, -9.0, -4.8], "RPBE": [1.63, 1.63, 3.2, 6.0, 8.0], "log10_prefactor": 20.3}, {"step": "2 Cl* → Cl2(g)", "times": "1/2", "values": "as above"}]}, "by_thermodynamics": {"about": "Each reactant's most favourable overall reaction by itself or with the film, whatever its rate, among the calculated solids and this network's gases, by rev-vdW-DF2's free energy at 300 °C.", "MoOCl4": {"reaction": "11/8 Mo5Si3(s) + MoOCl4(g) → 21/8 Mo3Si(s) + 1/2 SiO2(s) + SiCl4(g)", "electronic energy, and free energy at 200, 300 and 400 °C with each gas at 1 bar, in eV": {"rev-vdW-DF2": [-3.15, -2.91, -2.87, -2.82], "r²SCAN+rVV10": [-3.61, -3.37, -3.33, -3.28], "optB88-vdW": [-3.27, -3.03, -2.99, -2.94], "RPBE": [-2.65, -2.41, -2.37, -2.33]}, "agreement": "The functionals agree on the sign at 300 °C, where they differ by up to 0.96 eV, or 33% of its mean size."}, "SiH2Cl2": {"reaction": "1/14 Mo5Si3(s) + SiH2Cl2(g) → 5/14 MoSi2(s) + 1/2 SiCl4(g) + H2(g)", "electronic energy, and free energy at 200, 300 and 400 °C with each gas at 1 bar, in eV": {"rev-vdW-DF2": [-0.37, -0.54, -0.57, -0.6], "r²SCAN+rVV10": [-0.38, -0.55, -0.58, -0.61], "optB88-vdW": [-0.26, -0.43, -0.46, -0.49], "RPBE": [-0.23, -0.4, -0.43, -0.46]}, "agreement": "The functionals agree on the sign at 300 °C, where they differ by up to 0.15 eV, or 29% of its mean size."}}, "decomposition_in_the_gas": {"method": "Single points in Gaussian bases in our DFT code, on PBE0-D3(BJ) structures, for the single steps that a search with the learned potential OrbMol-v2 found likeliest. Saddles have transition-state theory's rates, and bonds that break without one a ceiling, from rejoining at every collision. The rates are for 10 Pa of the vapour in 100 Pa of N2, and are forward ones alone, so less is lost where the products rejoin. Surfaces, chains and routes of several steps aren't counted, and can be far faster. Against 5 measured rates of silanes' and aluminium alkyls' eliminations at high pressure, the rates were off by a mean factor of 18.1 in ωB97M-V, 19.8 in PBE0-D3(BJ) and 86.0 in r²SCAN-D4. As free-energy barriers, in ωB97M-V, 8 differences between them of over 0.2 eV (0.68 on average) were 29% off, and 100% had the right sign. So ωB97M-V missed our pass mark (tenfold, with differences under 50% off and 85% right in sign). No transition metal's rate was checked, nor the slowing at low pressure. These rates aren't in the simulation.", "MoOCl4": {"fastest_at_400_°C": "MoOCl4 → MoOCl3 + Cl", "log10 of a ceiling on the calculated channels' forward rate per second at 200, 300 and 400 °C": {"ωB97M-V": [-3.8, -0.9, 1.0], "PBE0-D3(BJ)": [-5.6, -2.3, -0.1], "r²SCAN-D4": [-8.2, -4.3, -1.8], "ωB97M(2)": [-5.7, -2.4, -0.2], "CCSD(T)": [-4.7, -1.6, 0.4]}}, "SiH2Cl2": {"fastest_at_400_°C": "SiH2Cl2 → SiHCl + HCl", "log10 of the calculated channels' forward rate per second at 200, 300 and 400 °C": {"ωB97M-V": [-18.9, -13.3, -9.4], "PBE0-D3(BJ)": [-17.4, -12.1, -8.4], "r²SCAN-D4": [-18.2, -12.7, -8.9], "ωB97M(2)": [-19.7, -14.0, -10.0], "CCSD(T)": [-19.3, -13.6, -9.7]}}}}, "simulated_growth": {"about": "Simulated every 25 °C. Growth is the metal's atoms a nm² in the last cycle, and counts from 0.15. It's unlimited, as in chemical vapour deposition, if it's over 30 or if a dose of the precursor by itself still deposits over a quarter as much after 200 to 1,900 s of it, on the shared steps, which lack any traps or routes that this cycle's add. That deposit may then still be changing, by tenfold or more. What one reactant deposits otherwise is named at about that share, and etching is a net loss of the metal. Such rates assume an endless supply of gas. Self-limited growth needn't be saturated, since the cycle may clear the residues that stop a reactant by itself. A window is where growth is self-limited, the metal's share of the deposit is within 9 at.% of the film's, the precursor doesn't go on depositing with its residues, and no foreign solid is named. One is named only if it's favoured at the end of every dose (in unlimited growth, of the precursor's), among the elements and the incomplete set of compounds, nearly all binary, that were calculated. The face also has to hold over one atom a nm² of each of its foreign elements, even if only in whole ligands, so a solid may be favoured within a window too. Of several, the one that gains most for each of its atoms is named, though another may be more stable. Where the cycles swing, and no solid passes that test in all of them, one that passes it in over half of them is named. All four functionals put every checked deposition from a halide, a carbonyl or RuO4 too far uphill, by about half of its enthalpy's mean size, so a lack of growth, or etching, may be false even where they agree.", "doubt": "SiO leaves as fast as its vapour pressure in the model allows at 550 to 650 °C in rev-vdW-DF2; 550 to 650 °C in optB88-vdW; 425 to 475 °C in RPBE. That rate is an upper bound, and the pressure can be several powers of ten off, so any etching, onset or end of growth there is unsure. Up to 400 °C the film is etched as MoOCl3 in only some functionals (250 to 400 °C in RPBE), so that may be their error. Up to 400 °C the film is etched as MoCl4 in only some functionals (225 °C in RPBE), so that may be their error. Near or below the simulated amounts of O*, DFT's layers rebuild the face or react, so their saturation is unsure, and a real face may go on reacting.", "rev-vdW-DF2": {"°C": [100, 150, 200, 250, 300, 350, 400], "Mo in a cycle": [0, 0, 0, 0, 0, 0, 0], "Si in a cycle": [0, 0, 0, 0, 0, 0, 0], "Mo from the precursor alone": [0, 0, 0, 0, 0, 0, 0], "still_changing_in_the_last_cycle": "300 °C", "at_400_°C_where_the_cycles_give_no_growth": {"left_on_each_nm2": {"O*": 20, "SiO*": 5.4, "SiCl*": 0.1, "Si*": 0.075}}}, "r²SCAN+rVV10": {"outcomes": {"50 to 650 °C": "no growth of Mo5Si3, with solid SiO2 favoured"}, "°C": [100, 150, 200, 250, 300, 350, 400], "Mo in a cycle": [0, 0, 0, 0, 0, 0, 0], "Si in a cycle": [0, 0, 0, 0, 0, 0], "Mo from the precursor alone": [0, 0, 0, 0, 0, 0, 0], "at_400_°C_where_the_cycles_give_no_growth": {"left_on_each_nm2": {"O*": 21, "SiCl2*": 1.5, "SiO*": 1.5, "SiClOH*": 0.91}}}, "optB88-vdW": {"°C": [100, 150, 200, 250, 300, 350, 400], "Mo in a cycle": [0, 0, 0, 0, 0, 0, 0], "Si in a cycle": [0, 0, 0, 0, 0, 0], "Mo from the precursor alone": [0, 0, 0, 0, 0, 0, 0], "still_changing_in_the_last_cycle": "350 and 400 °C", "at_400_°C_where_the_cycles_give_no_growth": {"left_on_each_nm2": {"O*": 20, "SiO*": 5.5, "SiCl*": 0.12, "Si*": 0.083}}}, "RPBE": {"outcomes": {"50 to 200 °C": "no growth of Mo5Si3", "225 °C": "etching", "250 to 650 °C": "etching; a dose converts or removes nearly all of the main solid within reach, so the amounts may depend on that assumed depth"}, "°C": [100, 150, 200, 250, 300, 350, 400], "Mo in a cycle": [0, -0.013, -1.3, -9.4], "Si in a cycle": [0, -0.0077, -0.79, -5.6], "Mo from the precursor alone": [0, 0, -0.023, 0, 0, -0.0082, "etches all within reach"], "still_changing_in_the_last_cycle": "175 °C", "at_200_°C_where_the_cycles_give_no_growth": {"left_on_each_nm2": {"Cl*": 5.8, "SiCl2*": 1.6}}}}, "one_simulated_cycle": {"about": "Only the largest amounts are given.", "doses": [{"dose": "MoOCl4", "gases_given_off_less_taken_up": {"MoOCl4(g)": -72, "MoOCl3(g)": 70, "SiCl2(g)": 14, "Cl2(g)": 8.1, "SiCl4(g)": 7.4, "MoO2Cl2(g)": 0.97, "MoCl4(g)": 0.77}, "left_after_its_purge": {"O*": 20}, "change_in_solids": {"Mo(s)": 5.2}}, {"dose": "SiH2Cl2", "gases_given_off_less_taken_up": {"SiH2Cl2(g)": -960000, "H2(g)": 960000, "SiCl2(g)": 960000, "SiHCl3(g)": 42, "HCl(g)": 4.8, "SiH3Cl(g)": 4.0}, "left_after_its_purge": {"O*": 20, "Si*": 11, "SiO*": 0.31}, "change_in_solids": {"MoSi2(s)": 5.2, "Mo(s)": -5.2}}]}, "simulated_window_up_to_400_°C": {"rev-vdW-DF2": "none", "r²SCAN+rVV10": "none", "optB88-vdW": "none", "RPBE": "none", "agreement": "No functional has one.", "rev-vdW-DF2, if every adsorbate crowds every other": "none", "rev-vdW-DF2, if a metal atom can join or leave the film with one halogen, as at a kink": "none"}}